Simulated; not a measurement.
{"formula": "Na2Be4(B2O5)(BO3)2", "space_group": "P1", "property": "relaxed structure and ground state", "method": {"name": "PBE", "program": "VASP 6.6.1", "in_general": "The crystal is relaxed with density functional theory in VASP, a plane-wave PAW code, using PBE, a GGA functional, with spin. DFT starts from a learned potential's guess (PET-MAD or PET-OMat) where that lies near the starting structure, and from the starting structure too where the guess goes far. A few collinear magnetic orders are tried wherever a moment survives, and the relaxation keeps the starting symmetry unless such an order lowers it. All this is at 0 K, for perfectly ordered crystals, without zero-point energy, spin–orbit coupling, a Hubbard U or long-range dispersion forces. VASP gives the energies, forces and stresses, and our own optimiser moves the atoms and the cell, with the stress corrected for the finite cutoff."}, "values": {"volume_Å3_per_atom": 9.91, "density_g_per_cm3": 2.4, "formation_energy_eV_per_atom": -2.496, "band_gap_eV": 4.97, "least_direct_gap_eV": 4.97, "magnetic_order": "none"}, "structure": {"cell": {"a": 8.913, "b": 12.933, "c": 15.389, "alpha": 89.98, "beta": 89.97, "gamma": 69.78}, "sites": [["Na", "1a", 0, 0, 0], ["Na", "1a", -0.0012, 0.5065, 0.6595], ["Na", "1a", 0.0214, 0.439, 0.2003], ["Na", "1a", 0.0263, 0.9542, 0.5311], ["Na", "1a", 0.1122, 0.5407, 0.9011], ["Na", "1a", 0.1181, 0.986, 0.76], ["Na", "1a", 0.1218, 0.4704, 0.4335], ["Na", "1a", 0.1761, 0.9152, 0.2937], ["Na", "1a", 0.475, 0.03, 0.7919], ["Na", "1a", 0.5195, 0.4895, 0.9361], ["Na", "1a", 0.5235, 0.9638, 0.2567], ["Na", "1a", 0.525, 0.4211, 0.4033], ["Na", "1a", 0.6206, 0.0083, 0.0375], ["Na", "1a", 0.6225, 0.51, 0.6953], ["Na", "1a", 0.6408, 0.9683, 0.5092], ["Na", "1a", 0.6555, 0.44, 0.1571], ["Be", "1a", 0.0319, 0.7938, 0.8852], ["Be", "1a", 0.0327, 0.2679, 0.0582], ["Be", "1a", 0.0406, 0.2749, 0.5498], ["Be", "1a", 0.0561, 0.7477, 0.3902], ["Be", "1a", 0.0962, 0.1887, 0.8872], ["Be", "1a", 0.1021, 0.688, 0.0532], ["Be", "1a", 0.1049, 0.1558, 0.394], ["Be", "1a", 0.1095, 0.6632, 0.5587], ["Be", "1a", 0.2888, 0.2975, 0.8039], ["Be", "1a", 0.2995, 0.78, 0.6346], ["Be", "1a", 0.3064, 0.2588, 0.3063], ["Be", "1a", 0.3117, 0.7739, 0.1425], ["Be", "1a", 0.3293, 0.1834, 0.6422], ["Be", "1a", 0.3309, 0.7, 0.8062], ["Be", "1a", 0.3314, 0.1798, 0.1347], ["Be", "1a", 0.3523, 0.6574, 0.3006], ["Be", "1a", 0.5304, 0.2824, 0.0597], ["Be", "1a", 0.5369, 0.7896, 0.894], ["Be", "1a", 0.5416, 0.2588, 0.5538], ["Be", "1a", 0.5464, 0.7589, 0.3873], ["Be", "1a", 0.59, 0.1924, 0.8925], ["Be", "1a", 0.6046, 0.6722, 0.05], ["Be", "1a", 0.6081, 0.6798, 0.5579], ["Be", "1a", 0.6142, 0.153, 0.3859], ["Be", "1a", 0.7899, 0.2947, 0.8085], ["Be", "1a", 0.8044, 0.7677, 0.1444], ["Be", "1a", 0.805, 0.7873, 0.6363], ["Be", "1a", 0.8114, 0.2591, 0.3042], ["Be", "1a", 0.8267, 0.6977, 0.8036], ["Be", "1a", 0.8314, 0.1707, 0.1369], ["Be", "1a", 0.833, 0.1907, 0.6447], ["Be", "1a", 0.8493, 0.6604, 0.3098], ["B", "1a", 0.06, 0.2399, 0.722], ["B", "1a", 0.0698, 0.7277, 0.7222], ["B", "1a", 0.075, 0.2007, 0.2233], ["B", "1a", 0.0789, 0.713, 0.222], ["B", "1a", 0.3018, 0.2474, 0.9722], ["B", "1a", 0.305, 0.4848, 0.0903], ["B", "1a", 0.3099, 0.7477, 0.9735], ["B", "1a", 0.3129, 0.9865, 0.934], ["B", "1a", 0.3138, 0.4639, 0.2595], ["B", "1a", 0.3196, 0.9743, 0.1046], ["B", "1a", 0.3285, 0.9803, 0.6041], ["B", "1a", 0.3265, 0.2095, 0.472], ["B", "1a", 0.3293, 0.7121, 0.4724], ["B", "1a", 0.3376, 0.9611, 0.434], ["B", "1a", 0.3386, 0.4901, 0.7624], ["B", "1a", 0.3432, 0.4631, 0.5905], ["B", "1a", 0.5637, 0.7451, 0.7221], ["B", "1a", 0.5641, 0.232, 0.724], ["B", "1a", 0.5711, 0.2111, 0.2218], ["B", "1a", 0.5852, 0.6987, 0.2209], ["B", "1a", 0.7991, -0.0063, 0.8492], ["B", "1a", 0.8069, 0.2395, 0.9731], ["B", "1a", 0.8146, 0.7408, 0.973], ["B", "1a", 0.8143, 0.4752, 0.5149], ["B", "1a", 0.8162, 0.2229, 0.4724], ["B", "1a", 0.817, 0.9883, 0.68], ["B", "1a", 0.817, 0.4612, 0.3479], ["B", "1a", 0.8223, 0.7242, 0.4718], ["B", "1a", 0.8313, 0.9685, 0.1801], ["B", "1a", 0.8367, 0.4903, 0.8445], ["B", "1a", 0.8395, 0.4723, 0.0136], ["B", "1a", 0.8595, 0.9548, 0.3502], ["O", "1a", 0.0019, 0.7143, 0.1445], ["O", "1a", 0.0069, 0.1853, 0.3003], ["O", "1a", 0.01, 0.6974, 0.2992], ["O", "1a", 0.1881, 0.0258, 0.4087], ["O", "1a", 0.1985, 0.5335, 0.5625], ["O", "1a", 0.2067, 0.2538, 0.7214], ["O", "1a", 0.2088, 0.5609, 0.0348], ["O", "1a", 0.211, 0.7489, 0.7212], ["O", "1a", 0.2085, 0.0605, 0.8792], ["O", "1a", 0.2153, 0.2245, 0.2222], ["O", "1a", 0.2194, 0.2615, 0.895], ["O", "1a", 0.2264, 0.2418, 0.0494], ["O", "1a", 0.2247, 0.7296, 0.2243], ["O", "1a", 0.2285, 0.7582, 0.8953], ["O", "1a", 0.229, 0.757, 0.051], ["O", "1a", 0.2405, 0.7287, 0.5483], ["O", "1a", 0.2406, 0.2282, 0.5484], ["O", "1a", 0.2484, 0.4781, 0.1753], ["O", "1a", 0.2441, 0.2165, 0.3948], ["O", "1a", 0.2505, 0.9113, 0.6304], ["O", "1a", 0.2605, 0.4264, 0.7975], ["O", "1a", 0.2609, 0.9772, 0.0192], ["O", "1a", 0.2554, 0.7042, 0.395], ["O", "1a", 0.284, 0.388, 0.3128], ["O", "1a", 0.3027, 0.8986, 0.1616], ["O", "1a", 0.3547, 0.0554, 0.6582], ["O", "1a", 0.3749, 0.568, 0.8105], ["O", "1a", 0.3908, 0.0485, 0.1283], ["O", "1a", 0.3901, 0.9706, 0.5188], ["O", "1a", 0.394, 0.4733, 0.676], ["O", "1a", 0.3979, 0.5276, 0.2879], ["O", "1a", 0.442, 0.8888, 0.378], ["O", "1a", 0.4429, 0.3861, 0.5371], ["O", "1a", 0.4531, 0.4135, 0.0662], ["O", "1a", 0.4626, 0.2347, 0.9739], ["O", "1a", 0.4604, 0.9202, 0.9069], ["O", "1a", 0.4729, 0.7246, 0.9711], ["O", "1a", 0.4844, 0.7459, 0.7993], ["O", "1a", 0.4876, 0.2247, 0.8013], ["O", "1a", 0.4863, 0.7063, 0.4734], ["O", "1a", 0.4895, 0.2186, 0.1448], ["O", "1a", 0.4907, 0.1869, 0.4728], ["O", "1a", 0.4966, 0.2139, 0.6473], ["O", "1a", 0.498, 0.7219, 0.6462], ["O", "1a", 0.504, 0.1898, 0.2974], ["O", "1a", 0.5077, 0.6961, 0.1438], ["O", "1a", 0.5104, 0.6959, 0.2989], ["O", "1a", 0.6908, 0.5425, 0.0358], ["O", "1a", 0.6943, 0.0632, 0.9062], ["O", "1a", 0.7045, 0.255, 0.7236], ["O", "1a", 0.7086, 0.7616, 0.7214], ["O", "1a", 0.7175, 0.2254, 0.2219], ["O", "1a", 0.7189, 0.2593, 0.8976], ["O", "1a", 0.719, 0.0244, 0.3839], ["O", "1a", 0.7234, 0.5536, 0.5709], ["O", "1a", 0.7299, 0.2421, 0.0513], ["O", "1a", 0.7329, 0.7521, 0.5472], ["O", "1a", 0.7334, 0.2296, 0.3945], ["O", "1a", 0.7343, 0.7467, 0.8955], ["O", "1a", 0.7373, 0.2265, 0.5497], ["O", "1a", 0.7381, 0.7378, 0.0502], ["O", "1a", 0.7368, 0.7049, 0.2217], ["O", "1a", 0.7472, -0.0045, 0.7629], ["O", "1a", 0.7435, 0.7282, 0.3942], ["O", "1a", 0.7494, 0.8995, 0.1593], ["O", "1a", 0.7529, 0.4653, 0.432], ["O", "1a", 0.757, 0.4246, 0.8141], ["O", "1a", 0.7931, 0.3874, 0.2905], ["O", "1a", 0.8061, 0.9101, 0.6237], ["O", "1a", 0.8461, 0.0444, 0.1217], ["O", "1a", 0.8651, 0.5673, 0.7922], ["O", "1a", 0.8938, 0.0592, 0.6571], ["O", "1a", 0.8994, 0.4783, 0.9296], ["O", "1a", 0.8991, 0.5293, 0.325], ["O", "1a", 0.9001, 0.9632, 0.2625], ["O", "1a", 0.9289, 0.3957, 0.0714], ["O", "1a", 0.9479, 0.9243, 0.8737], ["O", "1a", 0.9642, 0.4062, 0.5374], ["O", "1a", 0.9715, 0.7381, 0.9715], ["O", "1a", 0.9707, 0.2152, 0.9722], ["O", "1a", 0.9754, 0.211, 0.4725], ["O", "1a", 0.9721, 0.879, 0.3997], ["O", "1a", 0.9835, 0.2377, 0.6448], ["O", "1a", 0.9876, 0.2275, 0.799], ["O", "1a", 0.9876, 0.6923, 0.4728], ["O", "1a", 0.9945, 0.7268, 0.8003], ["O", "1a", 1.0001, 0.7069, 0.647], ["O", "1a", 0.9996, 0.1987, 0.1452]], "relaxed_in": "PBE", "starting_structure": "a measured one from the Crystallography Open Database", "before_relaxation": {"space_group": "P1", "cell": {"a": 8.844, "b": 12.735, "c": 15.25, "alpha": 89.93, "beta": 89.99, "gamma": 69.72}, "sites": [["Na", "1a", 0, 0, 0], ["Na", "1a", 0.0025, 0.5098, 0.6592], ["Na", "1a", 0.0174, 0.4469, 0.1992], ["Na", "1a", 0.0224, 0.9625, 0.5289], ["Na", "1a", 0.1113, 0.5504, 0.8976], ["Na", "1a", 0.1203, 0.9934, 0.7582], ["Na", "1a", 0.124, 0.4772, 0.4324], ["Na", "1a", 0.1764, 0.9208, 0.2933], ["Na", "1a", 0.472, 0.0388, 0.7917], ["Na", "1a", 0.5167, 0.4963, 0.934], ["Na", "1a", 0.5195, 0.9737, 0.256], ["Na", "1a", 0.5231, 0.4264, 0.3996], ["Na", "1a", 0.6191, 0.0129, 0.0351], ["Na", "1a", 0.6266, 0.5157, 0.694], ["Na", "1a", 0.6404, 0.9753, 0.5073], ["Na", "1a", 0.6527, 0.4481, 0.1559], ["Be", "1a", 0.0294, 0.8028, 0.8827], ["Be", "1a", 0.0321, 0.2748, 0.0568], ["Be", "1a", 0.0405, 0.2827, 0.5473], ["Be", "1a", 0.0571, 0.751, 0.3886], ["Be", "1a", 0.0942, 0.1981, 0.8851], ["Be", "1a", 0.1, 0.6957, 0.051], ["Be", "1a", 0.1042, 0.1602, 0.3929], ["Be", "1a", 0.1083, 0.6684, 0.5578], ["Be", "1a", 0.2859, 0.3081, 0.802], ["Be", "1a", 0.2971, 0.7875, 0.6321], ["Be", "1a", 0.3056, 0.2641, 0.3047], ["Be", "1a", 0.3092, 0.7814, 0.1414], ["Be", "1a", 0.3294, 0.1906, 0.6412], ["Be", "1a", 0.3289, 0.7095, 0.8042], ["Be", "1a", 0.3299, 0.1873, 0.1324], ["Be", "1a", 0.3536, 0.662, 0.2982], ["Be", "1a", 0.5298, 0.2902, 0.0581], ["Be", "1a", 0.5354, 0.7984, 0.8928], ["Be", "1a", 0.5425, 0.2648, 0.5514], ["Be", "1a", 0.5459, 0.7662, 0.3854], ["Be", "1a", 0.5873, 0.201, 0.8906], ["Be", "1a", 0.6022, 0.6788, 0.0479], ["Be", "1a", 0.6065, 0.6871, 0.557], ["Be", "1a", 0.6148, 0.1574, 0.3841], ["Be", "1a", 0.7879, 0.3041, 0.8077], ["Be", "1a", 0.8017, 0.7743, 0.1429], ["Be", "1a", 0.8032, 0.7953, 0.6339], ["Be", "1a", 0.8116, 0.2641, 0.302], ["Be", "1a", 0.8241, 0.706, 0.8007], ["Be", "1a", 0.8313, 0.1758, 0.1346], ["Be", "1a", 0.8325, 0.1986, 0.643], ["Be", "1a", 0.8495, 0.6652, 0.3087], ["B", "1a", 0.0581, 0.2491, 0.7201], ["B", "1a", 0.0668, 0.736, 0.7201], ["B", "1a", 0.0751, 0.2052, 0.2217], ["B", "1a", 0.0776, 0.719, 0.2201], ["B", "1a", 0.2983, 0.2576, 0.9704], ["B", "1a", 0.3018, 0.4925, 0.0885], ["B", "1a", 0.3069, 0.7564, 0.9718], ["B", "1a", 0.3118, 0.9954, 0.9335], ["B", "1a", 0.3141, 0.4692, 0.2566], ["B", "1a", 0.3169, 0.982, 0.1032], ["B", "1a", 0.3259, 0.9886, 0.6025], ["B", "1a", 0.3265, 0.2142, 0.4708], ["B", "1a", 0.3291, 0.7163, 0.4704], ["B", "1a", 0.3363, 0.9676, 0.4331], ["B", "1a", 0.3386, 0.4991, 0.7599], ["B", "1a", 0.3451, 0.4696, 0.5889], ["B", "1a", 0.56, 0.7553, 0.7199], ["B", "1a", 0.5625, 0.241, 0.722], ["B", "1a", 0.5708, 0.2164, 0.22], ["B", "1a", 0.585, 0.7037, 0.2192], ["B", "1a", 0.7959, 0.003, 0.8471], ["B", "1a", 0.8056, 0.2468, 0.9714], ["B", "1a", 0.8122, 0.749, 0.9709], ["B", "1a", 0.8126, 0.482, 0.5125], ["B", "1a", 0.8151, 0.2298, 0.4704], ["B", "1a", 0.8161, 0.9964, 0.678], ["B", "1a", 0.8167, 0.4661, 0.3471], ["B", "1a", 0.8209, 0.7303, 0.4698], ["B", "1a", 0.83, 0.973, 0.179], ["B", "1a", 0.8353, 0.499, 0.8435], ["B", "1a", 0.8389, 0.4804, 0.0116], ["B", "1a", 0.8614, 0.9582, 0.3486], ["O", "1a", 0, 0.7215, 0.1423], ["O", "1a", 0.0072, 0.1879, 0.2985], ["O", "1a", 0.0105, 0.701, 0.2976], ["O", "1a", 0.1843, 0.0297, 0.4107], ["O", "1a", 0.1979, 0.5389, 0.5634], ["O", "1a", 0.2043, 0.2634, 0.7195], ["O", "1a", 0.2068, 0.5687, 0.0318], ["O", "1a", 0.2081, 0.7584, 0.719], ["O", "1a", 0.2094, 0.0693, 0.8768], ["O", "1a", 0.2144, 0.2308, 0.2205], ["O", "1a", 0.2153, 0.273, 0.893], ["O", "1a", 0.2244, 0.2505, 0.0481], ["O", "1a", 0.2242, 0.735, 0.2226], ["O", "1a", 0.2254, 0.768, 0.8933], ["O", "1a", 0.2256, 0.7662, 0.0497], ["O", "1a", 0.2391, 0.735, 0.5465], ["O", "1a", 0.2398, 0.2351, 0.5467], ["O", "1a", 0.2416, 0.4859, 0.1728], ["O", "1a", 0.2447, 0.2201, 0.3927], ["O", "1a", 0.2468, 0.9201, 0.6258], ["O", "1a", 0.2545, 0.4376, 0.7924], ["O", "1a", 0.2555, 0.9848, 0.0178], ["O", "1a", 0.2571, 0.7049, 0.3931], ["O", "1a", 0.285, 0.3937, 0.311], ["O", "1a", 0.2996, 0.9064, 0.1613], ["O", "1a", 0.3532, 0.0625, 0.658], ["O", "1a", 0.3751, 0.5769, 0.8082], ["O", "1a", 0.3909, 0.0552, 0.1254], ["O", "1a", 0.3922, 0.9803, 0.5174], ["O", "1a", 0.4007, 0.4792, 0.6742], ["O", "1a", 0.4037, 0.5311, 0.2819], ["O", "1a", 0.4402, 0.8964, 0.3763], ["O", "1a", 0.4438, 0.3934, 0.5339], ["O", "1a", 0.452, 0.4222, 0.0659], ["O", "1a", 0.46, 0.2443, 0.972], ["O", "1a", 0.4625, 0.9301, 0.9092], ["O", "1a", 0.4704, 0.7326, 0.9692], ["O", "1a", 0.4804, 0.7574, 0.7976], ["O", "1a", 0.4844, 0.235, 0.7996], ["O", "1a", 0.4855, 0.713, 0.4713], ["O", "1a", 0.4882, 0.2256, 0.1429], ["O", "1a", 0.4914, 0.1917, 0.4707], ["O", "1a", 0.4961, 0.2211, 0.645], ["O", "1a", 0.4957, 0.7302, 0.6441], ["O", "1a", 0.5042, 0.1928, 0.2956], ["O", "1a", 0.5056, 0.7025, 0.1416], ["O", "1a", 0.51, 0.7018, 0.2974], ["O", "1a", 0.6881, 0.5491, 0.0326], ["O", "1a", 0.69, 0.071, 0.9044], ["O", "1a", 0.7025, 0.2645, 0.7218], ["O", "1a", 0.7059, 0.7716, 0.7191], ["O", "1a", 0.7174, 0.2304, 0.22], ["O", "1a", 0.7169, 0.267, 0.8955], ["O", "1a", 0.72, 0.0286, 0.382], ["O", "1a", 0.722, 0.5607, 0.5693], ["O", "1a", 0.7288, 0.2491, 0.05], ["O", "1a", 0.7309, 0.7604, 0.5451], ["O", "1a", 0.7321, 0.2351, 0.3921], ["O", "1a", 0.7324, 0.755, 0.8931], ["O", "1a", 0.7364, 0.2334, 0.5482], ["O", "1a", 0.7355, 0.7455, 0.0484], ["O", "1a", 0.7384, 0.7074, 0.2192], ["O", "1a", 0.7413, 0.0055, 0.7604], ["O", "1a", 0.7425, 0.7351, 0.3914], ["O", "1a", 0.745, 0.9058, 0.1601], ["O", "1a", 0.7489, 0.4701, 0.4306], ["O", "1a", 0.753, 0.4337, 0.8154], ["O", "1a", 0.7941, 0.3926, 0.2882], ["O", "1a", 0.806, 0.9188, 0.6212], ["O", "1a", 0.8453, 0.0487, 0.1197], ["O", "1a", 0.8631, 0.5754, 0.7892], ["O", "1a", 0.8957, 0.0671, 0.6572], ["O", "1a", 0.9011, 0.4884, 0.9285], ["O", "1a", 0.9014, 0.5335, 0.3259], ["O", "1a", 0.903, 0.9671, 0.2608], ["O", "1a", 0.9279, 0.4038, 0.0701], ["O", "1a", 0.9465, 0.9344, 0.8699], ["O", "1a", 0.9655, 0.4145, 0.534], ["O", "1a", 0.9684, 0.7486, 0.9699], ["O", "1a", 0.9691, 0.2234, 0.9701], ["O", "1a", 0.9747, 0.2181, 0.4702], ["O", "1a", 0.9746, 0.883, 0.3982], ["O", "1a", 0.9812, 0.247, 0.6426], ["O", "1a", 0.9853, 0.236, 0.7972], ["O", "1a", 0.9874, 0.6957, 0.471], ["O", "1a", 0.9923, 0.7348, 0.799], ["O", "1a", 0.9978, 0.714, 0.645], ["O", "1a", 0.9995, 0.2037, 0.1427]]}}, "measured": ["The calculation began from the structure of COD 4121298 (Journal of the American Chemical Society, 2013, doi:10.1021/ja410543w)."], "notes_on_the_results": {"notes": ["Relaxed Na₂Be₄(B₂O₅)(BO₃)₂: space group P1, 168 atoms in the primitive cell, 9.91 Å³ per atom, 2.40 g/cm³", "Neighbours: Na1 has 7 O (3 at 2.26 to 2.29 and 4 at 2.74 to 3.20 Å) and 2 Be at 3.05 and 3.13 Å [2 more O at 3.32 to 3.40 Å]. Na2 has 6 O (5 at 2.36 to 2.69 and 1 at 3.06 Å) and 1 Be at 2.98 Å [1 more O at 3.29 Å]. Na3 has 6 O (3 at 2.28 to 2.31 and 3 at 2.73 to 2.80 Å) [1 more O at 3.29 Å]. Na4 has 6 O at 2.37 to 2.89 Å [2 more O at 3.32 to 3.33 Å]. Na5 has 7 O (3 at 2.26 to 2.35 and 4 at 2.66 to 2.85 Å) [2 more O at 3.32 to 3.40 Å]. Na6 has 7 O (4 at 2.34 to 2.61 and 3 at 2.95 to 3.00 Å) [1 more O at 3.27 Å]. Na7 has 7 O (5 at 2.34 to 2.77 and 2 at 3.12 to 3.14 Å) and 1 Be at 3.12 Å [1 more O at 3.31 Å]. Na8 has 6 O at 2.30 to 2.62 Å [1 more O at 3.01 Å]. Na9 and Na12 have 6 O at 2.28 to 2.86 Å [more O from 3.24 Å]. Na10 has 7 O (3 at 2.35 to 2.43 and 4 at 2.73 to 3.01 Å) [1 more O at 3.34 Å]. Na11 has 6 O (3 at 2.33 to 2.42 and 3 at 2.81 to 2.94 Å) [2 more O at 3.27 to 3.36 Å]. Na13 has 6 O (4 at 2.31 to 2.57 and 2 at 2.92 to 2.94 Å) [1 more O at 3.05 Å]. Na14 has 7 O (3 at 2.25 to 2.27 and 4 at 2.69 to 3.15 Å) and 1 Be at 3.02 Å [1 more O at 3.29 Å]. Na15 has 5 O (3 at 2.23 to 2.25 and 2 at 2.69 to 2.74 Å) [1 more O at 3.09 Å]. Na16 has 8 O at 2.37 to 3.12 Å and 1 Be at 3.04 Å [2 more O at 3.50 to 3.54 Å]. Be1 to Be32 have 4 O at 1.59 to 1.71 Å [BeO₄ tetrahedron, angles 104 to 118°]. B1 to B32 have 3 O at 1.36 to 1.41 Å. O1 to O3, O6, O11, O12, O14, O17, O23, O38, O40, O41, O43, O47, O51, O59 to O62, O64, O81, O83 and O88 have 1 B at 1.37 to 1.39 Å and 2 Be at 1.64 to 1.69 Å. O4, O7, O25, O26, O31, O36, O54, O55 and O67 have 1 B at 1.36 to 1.37 Å, 1 Be at 1.60 to 1.61 Å and 2 Na (1 at 2.25 to 2.30 and 1 at 2.69 to 3.01 Å). O5, O20, O28, O34, O48, O65, O72, O74, O78 and O82 have 1 B at 1.37 Å, 1 Be at 1.59 to 1.62 Å and 2 Na at 2.31 to 2.60 Å. O8, O10, O16, O35, O37, O42, O44, O45, O52, O53, O56, O57, O79, O80, O85 and O86 have 1 B at 1.37 to 1.39 Å, 2 Be at 1.64 to 1.71 Å and 1 Na at 2.66 to 2.97 Å. O9, O24, O27, O49, O68 and O71 have 1 B at 1.37 to 1.38 Å, 1 Be at 1.61 to 1.62 Å and 3 Na (1 at 2.31 to 2.37 and 2 at 2.64 to 2.94 Å). O13, O39, O58 and O87 have 1 B at 1.38 to 1.39 Å, 2 Be at 1.65 to 1.70 Å and 1 Na at 2.53 to 2.60 Å. O15, O19, O46, O50 and O84 have 1 B at 1.38 Å, 2 Be at 1.63 to 1.69 Å and 1 Na at 2.99 to 3.20 Å. O18, O22, O29, O30, O63, O66, O73 and O75 have 2 B at 1.40 to 1.41 Å (132 to 142° apart) and 1 Na at 2.23 to 2.37 Å. O21 has 1 B at 1.36 Å, 1 Be at 1.60 Å and 2 Na at 2.26 and 3.06 Å. O32, O69, O70, O76 and O77 have 1 B at 1.36 to 1.37 Å, 1 Be at 1.60 to 1.62 Å and 2 Na (1 at 2.25 to 2.33 and 1 at 2.57 to 2.65 Å). O33 has 1 B at 1.36 Å, 1 Be at 1.60 Å and 1 Na at 2.28 Å. The shortest Be–Be distance is 2.76 Å, Na–B 2.77 Å, Na–Be 2.95 Å and Na–Na 3.32 Å.", "DFT ends in this structure both from the starting structure and from a learned potential's guess.", "Formation energy: −2.496 eV per atom, from bcc Na (space group Im-3m), hcp Be (space group P6_3/mmc), α-rhombohedral B (space group R-3m) and O₂ molecules.", "Magnetism: no moments survive from a start with parallel spins.", "Band gap (PBE): 4.97 eV, direct, at Γ."]}, "run_times": {"this_calculation": ["The learned potential PET-MAD, first guess at the structure, which DFT may not use (168 atoms): 5.6 min on 4 vCPUs (AMD EPYC).", "VASP, PBE single point, 3 runs (168 atoms): from 36 min (4 k-points, spin-polarised, light settings) to 61 min (12 k-points) on 32 vCPUs, summing to 2.3 h.", "The learned potential PET-OMat, finite-difference Hessian to precondition DFT's relaxation, 2 runs (168 atoms): 4.9 to 5.4 min each on 4 vCPUs (Intel Xeon).", "VASP, PBE relaxation, 2 runs (168 atoms, 4 k-points): 2.1 h (7 steps) and 3.7 h (6 steps) on 32 vCPUs (AMD EPYC).", "VASP, PBE single point with band energies (168 atoms, 8 k-points, bands at 43 k-points): 3.8 h on 32 vCPUs (AMD EPYC).", "Together these used 380 vCPU-hours."]}}